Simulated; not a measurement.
{"formula": "Sn2TeSe6", "space_group": "C2/m", "property": "relaxed structure and formation energy", "method": {"name": "r²SCAN+rVV10", "program": "dft", "known_error": "On layered crystals in our tests, it missed measured formation enthalpies by 0.08 eV per atom and volumes by 1.9% on average. Its competing phases and elements may have used any of our builds. Put on one zero, their energies agreed within 0.13 meV per atom in nine of ten, but about one magnetic run in fifty ended in another state."}, "notes": ["A learned potential took the relaxation's first steps, and DFT finished it. No distortion of lower symmetry was looked for, except any that an order of spins or orbitals brings, so the crystal may be unstable against one.", "The values with spin–orbit coupling rest on a further run, with no atom moved. All the others leave it out.", "The hull is built from a list of measured and predicted phases of these elements, in the same method. Most of those were relaxed by a learned potential and then loosely by DFT, which in a few left the potential's cell as it was.", "A label such as Se1 counts that element's sites, in the structure's order.", "The formation energy is relative to grey Sn, trigonal Te and trigonal Se.", "Our list of phases has no other structure of this formula, so none was compared."], "caution": "Some of these results are doubtful; see the notes after them.", "values": {"formation_energy_eV_per_atom": -0.292, "energy_above_hull_meV_per_atom": 8, "cohesive_energy_eV_per_atom": 3.14, "band_gap_eV": 0.3, "gap_is_direct": false, "least_direct_gap_eV": 1.08, "density_g_per_cm3": 5.74, "volume_Å3_per_atom": 26.97, "magnetic_order": "none", "formation_energy_with_spin_orbit_eV_per_atom": -0.285, "band_gap_with_spin_orbit_eV": 0.3, "least_direct_gap_with_spin_orbit_eV": 1.02, "dimensions_of_bonding": 2, "is_polar": false, "nearest_neighbours_Å": {"Sn–Se": 2.71, "Te–Se": 2.8}, "neighbours": {"Sn": "6 Se (1 at 2.71 and 5 at 2.72 Å) [SnSe₆ octahedron]", "Te": "6 Se at 2.80 Å [TeSe₆ octahedron]", "Se1": "2 Sn at 2.72 Å and 1 Te at 2.80 Å", "Se2": "3 Sn (1 at 2.71 and 2 at 2.72 Å)", "Se3": "1 Sn at 2.72 Å and 2 Te at 2.80 Å"}, "shortest_distances_of_other_pairs_Å": {"Sn–Sn": 3.83}, "lowest_mixture_of_other_formulas": [{"formula": "SnSe2", "space_group": "P-3m1", "share_of_atoms": 0.667, "formation_energy_eV_per_atom": -0.443, "structure_is_from": "the Materials Project"}, {"formula": "TeSe2", "space_group": "C2", "share_of_atoms": 0.333, "formation_energy_eV_per_atom": -0.014, "structure_is_from": "the Materials Project"}], "energy_above_that_mixture_meV_per_atom": 8}, "structure": {"cell": {"a": 16.674, "b": 3.864, "c": 7.734, "beta": 103.06}, "sites": [["Sn", "4i", 0.3327, 0, 0.6649], ["Te", "2a", 0, 0, 0], ["Se", "4i", 0.1725, 0, 0.0898], ["Se", "4i", 0.166, 0, 0.5824], ["Se", "4i", 0.5002, 0, 0.7376]], "relaxed_in": "r²SCAN+rVV10", "before_relaxation": {"source": "a calculated one from the Alexandria database", "space_group": "C2/m", "cell": {"a": 17.739, "b": 3.911, "c": 8.246, "beta": 107.55}, "sites": [["Sn", "4i", 0.3325, 0, 0.6651], ["Te", "2a", 0, 0, 0], ["Se", "4i", 0.1672, 0, 0.0998], ["Se", "4i", 0.1707, 0, 0.5724], ["Se", "4i", 0.4947, 0, 0.7493]]}}, "notes_on_the_results": {"notes": ["With a gap as narrow as this crystal's, r²SCAN+rVV10 can put the wrong valley lowest, as it does in Ge.", "Through its 6 Se, Sn shares edges with 4 Sn and 2 Te. Through its 6 Se, Te shares edges with 4 Sn and 2 Te.", "The strongest bonds, judged by their lengths, form layers, and the shortest contact between those is Se–Se at 3.67 Å.", "The relaxed crystal is itself among the listed phases, one from Alexandria.", "No moments survive from a start with parallel spins.", "The band gap is indirect, from a point near k = (1, 0.2, −0.5) to a point near k = (0, 0.53, 0). The least direct gap lies at the zone-boundary point k = (1, 0, −0.5). Here k is in the reciprocal axes of the conventional cell.", "In r²SCAN+rVV10, a gap as narrow as this crystal's is often half the real one, or less."]}, "run_times": {"relaxation_and_ground_state": ["The learned potential PET-MAD, first guess at the structure, which DFT may not use (9 atoms): 11 s on 4 vCPUs (AMD EPYC).", "r²SCAN+rVV10 single point, 2 runs (9 atoms): 10 s (60 k-points) and 13 s (36 k-points, spin-polarised) on 4 vCPUs (AMD EPYC).", "r²SCAN+rVV10 relaxation, 2 runs (9 atoms): 9 s (160 k-points, 2 steps) and 16 s (80 k-points, 7 steps) on 16 vCPUs (AMD EPYC).", "r²SCAN+rVV10 single point with band energies, 2 runs (9 atoms, 96 k-points): 10 s (bands at 53 k-points) and 15 s (bands at 170 k-points) on 16 vCPUs (AMD EPYC).", "r²SCAN+rVV10+SOC single point with band energies (9 atoms, 60 k-points, bands at 12 k-points): 14 s on 16 vCPUs (AMD EPYC).", "Together these used 19 vCPU-minutes."]}}